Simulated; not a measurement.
{"formula": "K2CrI4", "space_group": "I4/mmm", "property": "orbital make-up of the electronic states", "method": {"name": "r²SCAN+U+rVV10 (U = 1 eV on Cr), with Löwdin's projections of the states", "program": "our DFT code", "known_error": "In our tests on eleven compounds of Cr to Ni, VASP's U, which acts on other orbitals than our DFT code's, gave the d states 1 to 9 points more of the valence edge, in one made the lowest empty state another band's, and moved the d states' centre up by up to 0.4 eV and the anion's p down by up to 0.6 in the five where those were compared, while another choice of orbitals often changes a share by 10 to 60% of itself."}, "notes": ["Our DFT code projects the states on free atoms' orbitals, made orthogonal by Löwdin's method, and our own script averages over energy, so counts and shares are approximate.", "A shell's centre is the mean energy of the middle 80% of its filled states, over all its element's atoms, and its marks are the means around their 10% and 90% points. Its count includes its share of the bonds, so a formally empty shell has one too.", "Energies are from the Fermi level, and states are counted down to −17 eV. A shell may have gaps between its marks, so its centre is a mean and needn't be a level. Weight in a distant band can pull a mark far out, and the centre too.", "The U lowers the filled states of the shell that it acts on and raises the empty ones, so these figures depend on its size.", "Densities of states are of both spins, and are converged to about 5%, except beside narrow peaks and in dips. Those at the Fermi level are averaged over about 0.1 eV, so beside a steep edge they take in its tail.", "The empty d shell of K isn't projected on, though those of Ca, Sr and Ba are. So the other atoms' figures take in part of that weight, and can read up to about a fifth higher than they would beside one of those three.", "The rest of the states lies in shells that aren't named, such as most elements' outer s, or in no orbital, as between the atoms. Most metals' empty p shells aren't projected on, so their neighbours' counts and shares take in part of that weight.", "These states are calculated without spin–orbit coupling, which would split I 5p.", "The remaining notes are on the crystal's structure and ground state.", "r²SCAN+U+rVV10 can choose the wrong magnetic order, or give one to a crystal that really has none."], "caution": "The crystal's structure or ground state is in some doubt; see the notes after the results.", "structure": {"cell": {"a": 5.689, "c": 17.152}, "sites": [["K", "4e", 0, 0, 0.3653], ["Cr", "2a", 0, 0, 0], ["I", "4c", 0, 0.5, 0], ["I", "4e", 0, 0, 0.1642]], "relaxed_in": "r²SCAN+U+rVV10 (U = 1 eV on Cr)", "starting_structure": "a calculated one from the Alexandria database"}, "values": {"filled_shells": {"K 3p": {"electrons_per_atom": 6.0, "centre_eV": -14.63, "lower_mark_eV": -14.7, "upper_mark_eV": -14.6}, "Cr 3d": {"electrons_per_atom": 4.8, "centre_eV": -2.53, "lower_mark_eV": -4.2, "upper_mark_eV": -1.1}, "I 5p": {"electrons_per_atom": 5.6, "centre_eV": -2.88, "lower_mark_eV": -4.4, "upper_mark_eV": -1.7}}, "states_at_the_fermi_level_per_eV_per_atom": 0.1, "mean_states_per_eV_per_atom_in_ranges_from_the_fermi_level": {"−1.5 to 0 eV": 0.097, "−0.3 to 0 eV": 0.099, "0 to 0.3 eV": 0.12, "0 to 1.5 eV": 0.095}, "shares_at_the_fermi_level_percent": {"Cr 3d": 57, "I 5p": 35, "the rest": 8}, "states_at_the_fermi_level_per_eV_per_atom_of_its_element": {"Cr 3d": 0.41, "I 5p": 0.064}}, "ground_state": {"method": "r²SCAN+U+rVV10", "program": "our DFT code", "energy_above_hull_meV_per_atom": 59, "magnetic_order": "ferromagnetic", "kind_of_order_is_decided_in_this_method": false}, "notes_on_the_results": {"notes": ["Within 1.5 eV of the Fermi level the density of states, per eV and atom and averaged over about 0.1 eV, is highest (0.45) at the lower end of that range. Within 1.5 eV of the Fermi level it is lowest (0.000) at the upper end of that range.", "The remaining notes are on the crystal's structure and ground state.", "The magnetic order is undecided, since the lowest states are too close to rank with confidence.", "The Cr ions lie on a symmetry axis and, by a rough count from the net moment, may have their d level partly filled, and no run started from a Jahn–Teller distortion that alternates from ion to ion. So r²SCAN+U+rVV10 could have missed a gap that needs such a distortion, or an order of the orbitals or charges.", "The electrons with a U may settle in several states, and this is the lowest that a search found in this cell.", "The crystal comes out as a metal with its U, which suits insulators: a U favours moments, and an order of charges or orbitals that would open a gap can be missed."]}, "run_times": {"this_property": ["Our DFT code, r²SCAN+U+rVV10 single point with density of states (7 atoms, 7×7×7 k-mesh, 12×12×12 k-mesh for the density of states, spin-polarised): 55 s on 16 vCPUs (Intel Xeon)."]}}